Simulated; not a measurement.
{"formula": "C6H12ClCuNO5", "space_group": "Cc", "property": "effective masses", "method": {"name": "r²SCAN+rVV10 without spin–orbit coupling or phonons, as the bare bands' conductivity masses, averaged over each edge's carriers at 300 K", "program": "The DFT code and BoltzTraP2 26.3.1"}, "notes": ["A carrier's mass is the harmonic mean over directions.", "The distance to the next band is the least at one k-point, among the states within 0.1 eV of the edge.", "A density-of-states mass is that of one band with both spins which would hold as many carriers.", "The moments are held in their order, which a real crystal may have lost at 300 K. Another order, even of nearly the same energy, can halve or double a heavy mass.", "Values are capped at 50 mₑ. A heavier mass is only rough, and the interpolation's noise can make it far too light.", "Coordinates of k are in the reciprocal axes of the conventional cell.", "The remaining notes are on the crystal's structure and ground state.", "r²SCAN binds monovalent Cu in oxides too weakly against divalent Cu and the metal, by about 0.1 eV for each Cu atom in our test against measurement. So it makes Cu₂O unstable against CuO and Cu, though the real one is stable. r²SCAN binds monovalent Cu in halides too weakly against divalent Cu and the metal, by 0.3 to 0.5 eV for each Cu atom in our tests against measurement. So it makes the real CuCl, CuBr and CuI unstable, and halides with less Cu too stable.", "Without a U, the gap in r²SCAN+rVV10 of a compound with moments on an open d shell can be several times too narrow.", "r²SCAN+rVV10 can choose the wrong magnetic order, or give one to a crystal that really has none."], "caution": "Some of these results are doubtful; see the notes after them.", "values": {"electron_mass_mₑ": "over 50", "electron_masses_by_direction_mₑ": {"at 5° from c": 35, "at 5° from the normal to the bc plane": "over 50", "along b": "over 50"}, "electron_density_of_states_mass_mₑ": 16, "effective_density_of_conduction_states_at_300_K_per_cm3": 1.7e+21, "conduction_bottom_at": "zone-boundary point k = (0.5, 0.5, 0)", "distance_to_the_next_conduction_band_of_its_spin_eV": 0.0, "distance_to_the_conduction_bottom_of_the_other_spin_eV": 3.05, "hole_mass_mₑ": 22, "hole_masses_by_direction_mₑ": {"along c": 12, "along b": 25, "normal to the bc plane": "over 50"}, "hole_density_of_states_mass_mₑ": 9.2, "effective_density_of_valence_states_at_300_K_per_cm3": 7e+20, "valence_top_at": "near k = (0.37, 1, 0.07)", "distance_to_the_next_valence_band_of_its_spin_eV": 0.0, "distance_to_the_valence_top_of_the_other_spin_eV": 0.09}, "structure": {"cell": {"a": 7.863, "b": 19.815, "c": 5.994, "beta": 109.52}, "sites": [["N", "4a", 0.0002, 0.116, -0.0005], ["H", "4a", 0.0062, 0.0771, 0.1142], ["H", "4a", 0.0468, 0.2309, 0.5459], ["H", "4a", 0.1638, 0.2454, 0.9618], ["H", "4a", 0.1844, 0.0745, 0.5814], ["H", "4a", 0.2342, 0.1966, 0.332], ["H", "4a", 0.2841, 0.0348, 0.0559], ["H", "4a", 0.3045, 0.2033, 0.8303], ["H", "4a", 0.3672, 0.3359, 0.7116], ["H", "4a", 0.3968, 0.0891, 0.9155], ["H", "4a", 0.4471, 0.0992, 0.5287], ["H", "4a", 0.4326, 0.1721, 0.2732], ["H", "4a", 0.4355, 0.2813, 0.5272], ["Cu", "4a", 0.3871, 0.4231, 0.1759], ["C", "4a", 0.1769, 0.1998, 0.8641], ["C", "4a", 0.1859, 0.1372, 0.0174], ["C", "4a", 0.1949, 0.3353, 0.3533], ["C", "4a", 0.2663, 0.0764, 0.9317], ["C", "4a", 0.2996, 0.1551, 0.2715], ["C", "4a", 0.3811, 0.3313, 0.5373], ["O", "4a", 0.0299, 0.1947, 0.6481], ["O", "4a", 0.0756, 0.2963, 0.3669], ["O", "4a", 0.1445, 0.0535, 0.706], ["O", "4a", 0.1686, 0.3789, 0.1867], ["O", "4a", 0.32, 0.0985, 0.4245], ["Cl", "4a", 0.2752, 0.4585, 0.8034]], "relaxed_in": "r²SCAN+rVV10", "starting_structure": "a measured one from the Crystallography Open Database"}, "ground_state": {"method": "r²SCAN+rVV10", "program": "dft", "energy_above_hull_meV_per_atom": 194, "magnetic_order": "ferromagnetic", "kind_of_order_is_decided_in_this_method": false}, "notes_on_the_results": {"notes": ["Electrons, whose edge lies at the zone-boundary point k = (0.5, 0.5, 0): 35.3 mₑ at 5° from c, 250 at 5° from the normal to the bc plane and 480 along b, with a harmonic mean of 87. Their density-of-states mass, that of one band with both spins which would hold as many carriers as all their valleys do, is 16.3 mₑ. At the edge's own wavevector, the next band of its spin lies 0.11 eV higher. Among the states within 0.1 eV of the edge, that vertical distance falls to zero. The other spin's edge lies about 3.05 eV higher.", "Holes, whose edge lies at a point near k = (0.37, 1, 0.07): 12.2 mₑ along c, 25.1 along b and 70 normal to the bc plane, with a harmonic mean of 22.1. Their density-of-states mass, that of one band with both spins which would hold as many carriers as all their valleys do, is 9.20 mₑ. At the edge's own wavevector, the next band of its spin lies 0.19 eV lower. Among the states within 0.1 eV of the edge, that vertical distance falls to zero. The other spin's edge lies about 0.09 eV lower.", "The gap of these bands, 1.64 eV, is well under HSE06's, 3.75, but HSE06 can overstate the gaps of such compounds, so either may be the nearer.", "The remaining notes are on the crystal's structure and ground state.", "The magnetic order is undecided, since the lowest states are too close to rank with confidence."], "on_the_method": {"known_error": "We have no test on magnets or on bands as narrow as its electrons' and holes', whose masses depend strongly on the functional, and whose real carriers often hop as small polarons."}}, "run_times": {"this_property": ["r²SCAN+rVV10 single point with band energies, 5 runs (52 atoms, 96 k-points, spin-polarised): from 2.7 min (bands at 2 k-points) to 6.0 min (bands at 320 k-points) on 16 vCPUs (AMD EPYC), summing to 21 min.", "BoltzTraP2, band interpolation and Boltzmann transport (52 atoms, 6 bands, 169 irreducible k-points): 4 s on 4 vCPUs (AMD EPYC).", "Together these used 5.5 vCPU-hours."]}}